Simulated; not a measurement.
{"material": "amorphous B₅₉H₂₇N₁₄ at 2.428 g/cm³", "nominal_atomic_percent": {"B": 59.0, "H": 27.0, "N": 14.0}, "how_its_cells_were_made": "Learned potentials (NEPs) cooled 6 melts of about 122 atoms (starting temperature 3000 to 3700 K) at 6.6 to 120 K/ps, at the stated density. Of several coolings of each, the amorphous one of lowest energy was annealed by the learned potential PET-MAD. The amorphous ones were 6 from NEP89. VASP, in r²SCAN+rVV10 without spin, then relaxed each glass's atoms at 0 K. Springs hindered gas molecules from forming while it was hot. The density is an input. So fast a quench leaves far more dangling bonds than a real film has, and the composition may really crystallise or unmix.", "caution": "Some of these results are doubtful; see the notes after them.", "cell": "Number 6 of 6. One cell's values scatter about the glass's.", "atoms_in_the_cell": {"B": 72, "H": 33, "N": 17}, "structure": {"method": "A learned potential's quench, last relaxed in r²SCAN+rVV10 by our DFT code.", "cubic_cell_side_angstrom": 8.954, "positions_angstrom": {"B": [[8.43, 5.42, 3.41], [1.05, 5.02, 8.4], [0.17, 4.47, 0.89], [7.09, 8.29, 5.47], [4.29, 1.88, 4.22], [4.72, 7.94, 2.35], [2.27, 6.76, 6.05], [5.79, 7.18, 8.67], [5.72, 5.41, 5.04], [3.99, 6.38, 7.13], [3.67, 3.22, 5.11], [1.33, 6.84, 8.57], [2.57, 0.21, 8.51], [1.94, 7.45, 4.18], [6.47, 2.68, 5.8], [1.51, 0.88, 4.15], [7.46, 8.84, 1.62], [4.18, 4.78, 4.64], [6.19, 3.81, 2.9], [0.61, 0.95, 8.3], [5.87, 0.76, 7.76], [1.0, 4.73, 4.01], [7.27, 6.83, 7.7], [3.98, 6.84, 8.78], [7.63, 0.34, 6.66], [8.27, 4.08, 8.25], [5.27, 6.37, 2.23], [4.42, 8.22, 0.69], [1.27, 5.49, 5.61], [1.01, 6.28, 7.12], [3.7, 6.89, 1.67], [4.89, 5.52, 8.42], [3.71, 1.56, 1.29], [2.49, 5.72, 1.71], [5.07, 3.91, 6.02], [8.02, 8.8, 4.06], [6.28, 8.16, 7.18], [7.45, 5.1, 6.97], [7.08, 3.08, 4.28], [5.31, 2.41, 3.06], [5.01, 7.43, 6.18], [8.37, 5.75, 1.76], [2.64, 7.51, 7.75], [8.39, 6.41, 6.4], [6.98, 4.83, 4.03], [3.39, 4.11, 1.74], [6.09, 7.82, 1.39], [0.19, 4.78, 6.86], [2.74, 8.32, 5.7], [4.14, 5.47, 1.03], [3.35, 5.56, 5.83], [7.44, 4.69, 0.79], [6.82, 6.27, 1.08], [2.11, 1.76, 6.31], [8.92, 7.48, 7.68], [4.26, 3.8, 3.25], [1.13, 3.81, 5.6], [2.14, 6.07, 3.28], [1.04, 5.94, 0.93], [5.94, 1.61, 4.52], [0.65, 3.78, 2.42], [8.24, 7.13, 4.92], [4.89, 2.14, 5.76], [0.64, 6.37, 4.27], [2.22, 4.44, 2.88], [4.19, 4.66, 7.17], [7.8, 2.47, 7.87], [6.56, 5.45, 8.48], [5.41, 5.27, 3.43], [6.72, 4.32, 5.71], [5.86, 2.65, 0.65], [8.34, 2.22, 5.02]], "H": [[3.59, 1.04, 3.88], [5.58, 0.88, 1.73], [8.02, 8.85, 0.56], [8.84, 1.92, 8.62], [7.31, 1.05, 1.96], [8.18, 7.22, 8.66], [3.01, 1.27, 2.21], [2.05, 2.9, 0.87], [8.22, 7.27, 2.7], [5.81, 6.57, 5.38], [5.15, 3.3, 8.93], [3.36, 4.01, 7.69], [0.16, 3.31, 4.9], [2.67, 8.76, 2.75], [7.56, 2.94, 1.76], [1.5, 0.93, 1.33], [0.44, 8.41, 2.67], [0.95, 8.4, 0.89], [0.69, 0.07, 6.51], [3.37, 3.26, 8.87], [5.94, 8.63, 3.7], [0.21, 2.72, 2.7], [7.19, 1.09, 0.3], [2.03, 4.4, 8.3], [8.92, 6.76, 1.2], [4.03, 0.63, 6.94], [8.76, 1.48, 3.29], [3.04, 6.72, 3.92], [1.88, 1.89, 3.65], [2.07, 2.43, 8.2], [4.5, 8.74, 3.15], [4.3, 2.08, 7.71], [4.51, 0.14, 5.0]], "N": [[6.78, 3.55, 1.51], [4.15, 8.26, 5.43], [7.68, 1.89, 6.45], [2.36, 3.04, 5.77], [8.9, 1.07, 4.22], [5.15, 1.81, 1.71], [3.81, 0.51, 0.24], [1.9, 1.56, 7.73], [3.07, 2.93, 0.85], [6.53, 0.21, 4.35], [1.3, 0.33, 0.54], [1.86, 8.63, 3.35], [0.0, 8.93, 7.32], [4.68, 1.41, 7.05], [8.34, 8.28, 2.69], [6.65, 1.73, 8.65], [1.98, 0.6, 5.56]]}}, "density": {"method": "It's an input.", "g_per_cm3": 2.43}, "pressure": {"method": "The static pressure at that density, in r²SCAN+rVV10 by our DFT code.", "known_error": "It was within 1.5 GPa of VASP's in 19 films. It depends on the quench, and isn't a prediction of a deposited film's stress.", "caution": "Some of these results are doubtful; see the notes after them.", "gpa": 20.3, "notes_on_the_results": {"caution": ["At this density the quenched network is strongly compressed, so the values below aren't those of a film that is free of stress."]}}, "thermal_conductivity": {"method": "Calculated by the harmonic theory of Allen and Feldman, in r²SCAN+rVV10 without spin, by our plane-wave PAW DFT code. That relaxed the cell's atoms again at its volume, to 0.003 eV/Å, and found its force constants by perturbation theory, at 500 eV and the k-point (¼, ¼, ¼). They were interpolated to 4×4×4 wavevectors. The long-ranged forces of the Born charges are left out in this cell, and the levels there are smeared by 0.05 eV. A mode's diffusivity sums its couplings to the others by the heat flux, and we gave that sum's delta function a Gaussian's standard deviation of 2.3 meV, which is four spacings of the lower half of the modes. The modes have Bose–Einstein statistics, and the structure is frozen at every temperature. Anharmonicity, the long free paths of sound waves, any electrons' heat and a film's interfaces are left out.", "known_error": "It failed its check, and can read far too low. For 17 films of silicon nitride, silicon and carbon at room temperature, it gave a median 0.7 of the measured value, and 0.4 to 1.0 for eight in ten. It told them apart no better than one constant does. Hydrogenated silicon came out at a third of the measured value, and a bulk diamond-like carbon at under a tenth. Three carbon films read 0.8 to 1.5 at room temperature, and 0.4 to 0.9 at 100 K.", "cautions": ["Some of these results are doubtful; see the notes after them."], "at_300_k_w_per_m_k": 1.51, "along_x_y_and_z_at_300_k_w_per_m_k": [1.52, 1.53, 1.5], "by_temperature_w_per_m_k": {"100 K": 0.438, "150 K": 0.777, "200 K": 1.08, "250 K": 1.32, "300 K": 1.51, "400 K": 1.79, "500 K": 1.96, "600 K": 2.07}, "notes_on_the_results": {"cautions": ["In this cell, halving or doubling the Gaussian changes the value at 100 K by 27%.", "Its response to a field was very uneven, or off by over 10% by the program's estimate, so it was run again without the field."]}}, "notes_on_the_results": {"caution": ["Some or all of this glass's cells have partly unmixed, into domains about as wide as a cell. So the values can depend on the cell's size, and needn't be a uniform glass's."]}, "run_times": ["r²SCAN+rVV10 relaxation, perturbation theory with a field and Allen–Feldman sums in our DFT code (122 atoms): 434 s on 16 vCPUs (AMD EPYC).", "r²SCAN+rVV10 relaxation, perturbation theory and Allen–Feldman sums in our DFT code (122 atoms): 266 s on 16 vCPUs (AMD EPYC)."]}